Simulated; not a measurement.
{"series": "Monolayers with Bi as an adatom", "what_changes": "the host", "about": "These values are gathered from the members' own records, and the series may have further members that aren't given here. A pair of members is compared in the methods that have both. The methods disagree on it if two put it in opposite orders, each by more than any stated margin, and it's otherwise too close to tell if one is within that margin. Signs are counted likewise. A percentage is null where the mean size is within the margin. Agreement between methods doesn't show that they're right.", "quantities": [{"quantity": "the neutral defect's formation energy, with every element from its own phase, in eV", "methods_and_checks": ["Plane-wave DFT, of single defects or pairs in free-standing monolayers, in cells of 72 to 252 sites at Γ, with no spin–orbit coupling. Each charge's lowest shape and spin was searched for, and charged cells are corrected to a lone defect. HSE06, r²SCAN+rVV10 and rev-vdW-DF2 are relaxed on their own lattices. The screened hybrid, whose exact exchange follows the sheet's screening, is a single point on HSE06's structure. X_Y is X on a site of Y, v a vacancy, ad an adatom and i an interstitial. The levels missed their lab check, by about 15% of the gap against 12 that were measured on substrates, and ordered those no better than chance. HSE06's type of doping was right in 24 of 26 cases. No formation energy was checked against a measurement."], "members": [{"member": "Bi_ad in MoS₂", "HSE06": 2.24, "r²SCAN+rVV10": 2.22, "rev-vdW-DF2": 2.37}, {"member": "Bi_ad in WS₂", "note": "At the charge 0, r²SCAN+rVV10 has another shape or spin than HSE06, and rev-vdW-DF2 starts from that.", "HSE06": 2.26, "r²SCAN+rVV10": 2.27, "rev-vdW-DF2": 2.45}, {"member": "Bi_ad in WSe₂", "HSE06": 2.24, "r²SCAN+rVV10": 2.26, "rev-vdW-DF2": 2.45}, {"member": "Bi_ad in MoSe₂", "HSE06": 2.23, "r²SCAN+rVV10": 2.21, "rev-vdW-DF2": 2.38}, {"member": "Bi_ad in MoTe₂", "HSE06": 2.19, "r²SCAN+rVV10": 2.17, "rev-vdW-DF2": 2.32}, {"member": "Bi_ad in h-BN", "HSE06": 2.28, "r²SCAN+rVV10": 2.36, "rev-vdW-DF2": 2.6}, {"member": "Bi_ad in InSe", "HSE06": 2.23, "r²SCAN+rVV10": 2.27, "rev-vdW-DF2": 2.39}, {"member": "Bi_ad in phosphorene", "HSE06": 1.97, "r²SCAN+rVV10": 1.92, "rev-vdW-DF2": 1.74}, {"member": "Bi_ad in ZrS₂", "HSE06": 1.87, "r²SCAN+rVV10": 1.87, "rev-vdW-DF2": 1.72}, {"member": "Bi_ad in HfSe₂", "HSE06": 2.15, "r²SCAN+rVV10": 2.19, "rev-vdW-DF2": 1.98}, {"member": "Bi_ad in ZrSe₂", "note": "In rev-vdW-DF2 a carrier spreads over the cell, unlike in HSE06. At the charge 0, r²SCAN+rVV10 has another shape or spin than HSE06, and rev-vdW-DF2 starts from that.", "HSE06": 1.83, "r²SCAN+rVV10": 1.83, "rev-vdW-DF2": 1.45}, {"member": "Bi_ad in PtSe₂", "note": "The defect overlaps its images, so this value depends on the cell's size. In r²SCAN+rVV10 it moves by +0.13 eV from Γ to the zone's boundary.", "HSE06": 1.6, "r²SCAN+rVV10": 1.58, "rev-vdW-DF2": 1.43}, {"member": "Bi_ad in PtS₂", "note": "The defect overlaps its images, so this value depends on the cell's size. In r²SCAN+rVV10 it moves by +0.14 eV from Γ to the zone's boundary.", "HSE06": 1.8, "r²SCAN+rVV10": 1.73, "rev-vdW-DF2": 1.61}, {"member": "Bi_ad in SnS₂", "note": "A carrier spreads over the cell, so this value depends on the cell's size. In r²SCAN+rVV10 it moves by +0.18 eV from Γ to the zone's boundary.", "HSE06": 1.73, "r²SCAN+rVV10": 1.63, "rev-vdW-DF2": 1.04}, {"member": "Bi_ad in SnSe₂", "note": "A carrier spreads over the cell, so this value depends on the cell's size. In r²SCAN+rVV10 it moves by +0.26 eV from Γ to the zone's boundary.", "HSE06": 0.85, "r²SCAN+rVV10": 0.82, "rev-vdW-DF2": 0.29}, {"member": "Bi_ad in PdSe₂", "HSE06": 1.1, "r²SCAN+rVV10": 0.9, "rev-vdW-DF2": 0.86}, {"member": "Bi_ad in GaSe", "note": "At the charge 0, r²SCAN+rVV10 has another shape or spin than HSE06, and rev-vdW-DF2 starts from that.", "HSE06": 2.26, "r²SCAN+rVV10": 2.31, "rev-vdW-DF2": 2.49}, {"member": "Bi_ad in GaS", "note": "At the charge 0, r²SCAN+rVV10 has another shape or spin than HSE06, and rev-vdW-DF2 starts from that.", "HSE06": 2.27, "r²SCAN+rVV10": 2.34, "rev-vdW-DF2": 2.53}, {"member": "Bi_ad in GaTe", "HSE06": 2.22, "r²SCAN+rVV10": 2.25, "rev-vdW-DF2": 2.39}, {"member": "Bi_ad in SnO", "HSE06": 1.73, "r²SCAN+rVV10": 1.79, "rev-vdW-DF2": 1.9}, {"member": "Bi_ad in SnS", "HSE06": 1.79, "r²SCAN+rVV10": 1.88, "rev-vdW-DF2": 1.9}, {"member": "Bi_ad in SnSe", "HSE06": 1.74, "r²SCAN+rVV10": 1.78, "rev-vdW-DF2": 1.81}, {"member": "Bi_ad in GeS", "note": "In HSE06 the neutral adatom has moved one of the sheet's atoms 1.3 Å off its site, so this isn't a plain adatom's value.", "HSE06": 1.8, "r²SCAN+rVV10": 1.88, "rev-vdW-DF2": 2.0}, {"member": "Bi_ad in GeSe", "HSE06": 1.76, "r²SCAN+rVV10": 1.84, "rev-vdW-DF2": 1.89}, {"member": "Bi_ad in MoSSe on the S face", "HSE06": 2.23, "r²SCAN+rVV10": 2.2, "rev-vdW-DF2": 2.33}, {"member": "Bi_ad in MoSSe on the Se face", "HSE06": 2.24, "r²SCAN+rVV10": 2.23, "rev-vdW-DF2": 2.4}, {"member": "Bi_ad in WSSe on the S face", "note": "At the charge 0, r²SCAN+rVV10 has another shape or spin than HSE06, and rev-vdW-DF2 starts from that.", "HSE06": 2.25, "r²SCAN+rVV10": 2.26, "rev-vdW-DF2": 2.43}, {"member": "Bi_ad in WSSe on the Se face", "HSE06": 2.25, "r²SCAN+rVV10": 2.27, "rev-vdW-DF2": 2.46}, {"member": "Bi_ad in WTe₂", "HSE06": 2.21, "r²SCAN+rVV10": 2.22, "rev-vdW-DF2": 2.39}, {"member": "Bi_ad in PdS₂", "note": "In HSE06 the neutral adatom has moved one of the sheet's atoms 1.2 Å off its site, so this isn't a plain adatom's value.", "HSE06": 1.32, "r²SCAN+rVV10": 1.11, "rev-vdW-DF2": 1.07}, {"member": "Bi_ad in arsenene", "note": "The defect overlaps its images, so this value depends on the cell's size. In r²SCAN+rVV10 it moves by +0.14 eV from Γ to the zone's boundary. In HSE06 the neutral adatom has moved one of the sheet's atoms 1.6 Å off its site, so this isn't a plain adatom's value. The defect bends or strains the whole cell, so its energies depend on the cell's size, and a substrate would change them.", "HSE06": 1.63, "r²SCAN+rVV10": 1.74, "rev-vdW-DF2": 1.6}, {"member": "Bi_ad in antimonene", "note": "In HSE06 the neutral adatom has moved one of the sheet's atoms 1.7 Å off its site, so this isn't a plain adatom's value. The defect bends or strains the whole cell, so its energies depend on the cell's size, and a substrate would change them.", "HSE06": 1.25, "r²SCAN+rVV10": 1.36, "rev-vdW-DF2": 1.28}], "agreement": {"margin": 0.1, "all methods": {"on_each_member's_sign": {"agree": 32, "disagree": 0}, "on_each_pair's_order": {"agree": 320, "disagree": 9, "too_close_to_tell": 167}}, "r²SCAN+rVV10 against HSE06": {"on_each_member's_sign": {"agree": 32, "disagree": 0}, "on_each_pair's_order": {"agree": 329, "disagree": 0, "too_close_to_tell": 167}, "mean_difference": 0.00531, "mean_absolute_difference_as_percent_of_the_mean_size": 2.8, "mean_absolute_difference_in_changes_between_members_as_percent_of_their_mean_size": 19.5}, "rev-vdW-DF2 against HSE06": {"on_each_member's_sign": {"agree": 32, "disagree": 0}, "on_each_pair's_order": {"agree": 325, "disagree": 9, "too_close_to_tell": 162}, "mean_difference": 0.0134, "mean_absolute_difference_as_percent_of_the_mean_size": 10.6, "mean_absolute_difference_in_changes_between_members_as_percent_of_their_mean_size": 63.5}}}, {"quantity": "the (+1/0) level, in eV above the middle of each method's own gap", "methods_and_checks": ["Plane-wave DFT, of single defects or pairs in free-standing monolayers, in cells of 72 to 252 sites at Γ, with no spin–orbit coupling. Each charge's lowest shape and spin was searched for, and charged cells are corrected to a lone defect. HSE06, r²SCAN+rVV10 and rev-vdW-DF2 are relaxed on their own lattices. The screened hybrid, whose exact exchange follows the sheet's screening, is a single point on HSE06's structure. X_Y is X on a site of Y, v a vacancy, ad an adatom and i an interstitial. The levels missed their lab check, by about 15% of the gap against 12 that were measured on substrates, and ordered those no better than chance. HSE06's type of doping was right in 24 of 26 cases. No formation energy was checked against a measurement."], "members": [{"member": "Bi_ad in MoS₂", "note": "HSE06's gap is 2.22 eV.", "HSE06": -0.24, "screened hybrid": -0.26, "r²SCAN+rVV10": -0.23, "rev-vdW-DF2": -0.24}, {"member": "Bi_ad in WS₂", "note": "HSE06's gap is 2.36 eV. At the charge 0, r²SCAN+rVV10 has another shape or spin than HSE06, and rev-vdW-DF2 starts from that.", "HSE06": -0.62, "screened hybrid": -0.61, "r²SCAN+rVV10": -0.55, "rev-vdW-DF2": -0.51}, {"member": "Bi_ad in WSe₂", "note": "HSE06's gap is 2.08 eV.", "HSE06": -0.86, "screened hybrid": -0.87, "r²SCAN+rVV10": -0.79, "rev-vdW-DF2": -0.72}, {"member": "Bi_ad in MoSe₂", "note": "HSE06's gap is 1.98 eV.", "HSE06": -0.52, "screened hybrid": -0.54, "r²SCAN+rVV10": -0.48, "rev-vdW-DF2": -0.48}, {"member": "Bi_ad in MoTe₂", "note": "HSE06's gap is 1.57 eV.", "HSE06": -0.41, "screened hybrid": -0.44, "r²SCAN+rVV10": -0.38, "rev-vdW-DF2": -0.34}, {"member": "Bi_ad in h-BN", "note": "HSE06's gap is 5.67 eV.", "HSE06": -2.3, "screened hybrid": -2.16, "r²SCAN+rVV10": -2.48, "rev-vdW-DF2": -2.09}, {"member": "Bi_ad in InSe", "note": "HSE06's gap is 2.27 eV.", "HSE06": 0.12, "screened hybrid": 0.06, "r²SCAN+rVV10": 0.02, "rev-vdW-DF2": 0.22}, {"member": "Bi_ad in phosphorene", "note": "HSE06's gap is 1.60 eV.", "HSE06": -0.07, "screened hybrid": -0.11, "r²SCAN+rVV10": -0.13, "rev-vdW-DF2": -0.12}, {"member": "Bi_ad in ZrS₂", "note": "HSE06's gap is 2.05 eV. At the charge +1, r²SCAN+rVV10 has another shape or spin than HSE06, and rev-vdW-DF2 starts from that.", "HSE06": 0.53, "screened hybrid": 0.44, "r²SCAN+rVV10": 0.45, "rev-vdW-DF2": 0.14}, {"member": "Bi_ad in HfSe₂", "note": "HSE06's gap is 1.36 eV.", "HSE06": 0.28, "screened hybrid": 0.33, "r²SCAN+rVV10": 0.24, "rev-vdW-DF2": -0.1}, {"member": "Bi_ad in ZrSe₂", "note": "HSE06's gap is 1.21 eV. In rev-vdW-DF2 a carrier spreads over the cell, unlike in HSE06. At the charge +1, r²SCAN+rVV10 has another shape or spin than HSE06, and rev-vdW-DF2 starts from that. At the charge 0, r²SCAN+rVV10 has another shape or spin than HSE06, and rev-vdW-DF2 starts from that.", "HSE06": 0.3, "screened hybrid": 0.23, "r²SCAN+rVV10": 0.24, "rev-vdW-DF2": 0.06}, {"member": "Bi_ad in PtSe₂", "note": "HSE06's gap is 1.98 eV.", "HSE06": -0.49, "screened hybrid": -0.48, "r²SCAN+rVV10": -0.48, "rev-vdW-DF2": -0.4}, {"member": "Bi_ad in PtS₂", "note": "HSE06's gap is 2.69 eV. The defect overlaps its images, so this value depends on the cell's size. In r²SCAN+rVV10 it moves by +0.13 eV from Γ to the zone's boundary.", "HSE06": -0.17, "screened hybrid": -0.16, "r²SCAN+rVV10": -0.25, "rev-vdW-DF2": -0.48}, {"member": "Bi_ad in SnS₂", "note": "HSE06's gap is 2.52 eV. A carrier spreads over the cell, so this is a shallow, band-like level whose depth is mostly set by the cell's size, above all in the screened hybrid. In r²SCAN+rVV10 it moves by +0.16 eV from Γ to the zone's boundary.", "HSE06": 0.79, "screened hybrid": 0.85, "r²SCAN+rVV10": 0.56, "rev-vdW-DF2": 0.35}, {"member": "Bi_ad in SnSe₂", "note": "HSE06's gap is 1.52 eV. A carrier spreads over the cell, so this is a shallow, band-like level whose depth is mostly set by the cell's size, above all in the screened hybrid. In r²SCAN+rVV10 it moves by +0.19 eV from Γ to the zone's boundary.", "HSE06": 0.4, "screened hybrid": 0.43, "r²SCAN+rVV10": 0.22, "rev-vdW-DF2": 0.04}, {"member": "Bi_ad in PdSe₂", "note": "HSE06's gap is 2.21 eV.", "HSE06": -0.6, "screened hybrid": -0.58, "r²SCAN+rVV10": -0.56, "rev-vdW-DF2": -0.51}, {"member": "Bi_ad in GaSe", "note": "HSE06's gap is 2.85 eV. At the charge 0, r²SCAN+rVV10 has another shape or spin than HSE06, and rev-vdW-DF2 starts from that.", "HSE06": -0.34, "screened hybrid": -0.4, "r²SCAN+rVV10": -0.43, "rev-vdW-DF2": -0.08}, {"member": "Bi_ad in GaS", "note": "HSE06's gap is 3.24 eV. At the charge 0, r²SCAN+rVV10 has another shape or spin than HSE06, and rev-vdW-DF2 starts from that.", "HSE06": -0.31, "screened hybrid": -0.36, "r²SCAN+rVV10": -0.34, "rev-vdW-DF2": -0.15}, {"member": "Bi_ad in GaTe", "note": "HSE06's gap is 2.17 eV.", "HSE06": -0.25, "screened hybrid": -0.3, "r²SCAN+rVV10": -0.29, "rev-vdW-DF2": -0.12}, {"member": "Bi_ad in SnO", "note": "HSE06's gap is 3.99 eV.", "HSE06": -0.07, "screened hybrid": -0.09, "r²SCAN+rVV10": -0.22, "rev-vdW-DF2": -0.22}, {"member": "Bi_ad in SnS", "note": "HSE06's gap is 2.23 eV.", "HSE06": 0.01, "screened hybrid": -0.11, "r²SCAN+rVV10": -0.17, "rev-vdW-DF2": -0.09}, {"member": "Bi_ad in SnSe", "note": "HSE06's gap is 1.60 eV.", "HSE06": -0.08, "screened hybrid": -0.17, "r²SCAN+rVV10": -0.19, "rev-vdW-DF2": -0.15}, {"member": "Bi_ad in GeS", "note": "HSE06's gap is 2.46 eV. In HSE06 the neutral adatom has moved one of the sheet's atoms 1.3 Å off its site, so this level may join two forms.", "HSE06": -0.18, "screened hybrid": -0.3, "r²SCAN+rVV10": -0.28, "rev-vdW-DF2": -0.05}, {"member": "Bi_ad in GeSe", "note": "HSE06's gap is 1.91 eV.", "HSE06": -0.2, "screened hybrid": -0.28, "r²SCAN+rVV10": -0.27, "rev-vdW-DF2": -0.33}, {"member": "Bi_ad in MoSSe on the S face", "note": "HSE06's gap is 2.10 eV.", "HSE06": -0.06, "screened hybrid": -0.09, "r²SCAN+rVV10": -0.06, "rev-vdW-DF2": -0.08}, {"member": "Bi_ad in MoSSe on the Se face", "note": "HSE06's gap is 2.10 eV.", "HSE06": -0.67, "screened hybrid": -0.68, "r²SCAN+rVV10": -0.62, "rev-vdW-DF2": -0.59}, {"member": "Bi_ad in WSSe on the S face", "note": "HSE06's gap is 2.24 eV. At the charge 0, r²SCAN+rVV10 has another shape or spin than HSE06, and rev-vdW-DF2 starts from that.", "HSE06": -0.44, "screened hybrid": -0.44, "r²SCAN+rVV10": -0.38, "rev-vdW-DF2": -0.35}, {"member": "Bi_ad in WSSe on the Se face", "note": "HSE06's gap is 2.24 eV.", "HSE06": -1.02, "screened hybrid": -1.01, "r²SCAN+rVV10": -0.93, "rev-vdW-DF2": -0.85}, {"member": "Bi_ad in WTe₂", "note": "HSE06's gap is 1.53 eV.", "HSE06": -0.58, "screened hybrid": -0.6, "r²SCAN+rVV10": -0.51, "rev-vdW-DF2": -0.41}, {"member": "Bi_ad in PdS₂", "note": "HSE06's gap is 2.19 eV. In HSE06 the neutral adatom has moved one of the sheet's atoms 1.2 Å off its site, so this isn't a plain adatom's value.", "HSE06": -0.64, "screened hybrid": -0.61, "r²SCAN+rVV10": -0.6, "rev-vdW-DF2": -0.56}, {"member": "Bi_ad in arsenene", "note": "HSE06's gap is 2.27 eV. The defect overlaps its images, so this value depends on the cell's size. In r²SCAN+rVV10 it moves by +0.12 eV from Γ to the zone's boundary. In HSE06 the neutral adatom has moved one of the sheet's atoms 1.6 Å off its site, so this level may join two forms.", "HSE06": -0.71, "screened hybrid": -0.64, "r²SCAN+rVV10": -0.66, "rev-vdW-DF2": -0.88}, {"member": "Bi_ad in antimonene", "note": "HSE06's gap is 1.80 eV. In HSE06 the neutral adatom has moved one of the sheet's atoms 1.7 Å off its site, so this level may join two forms. At the charge +1, r²SCAN+rVV10 has another shape or spin than HSE06, and rev-vdW-DF2 starts from that.", "HSE06": -0.98, "screened hybrid": -1.08, "r²SCAN+rVV10": -1.06, "rev-vdW-DF2": -0.87}], "agreement": {"margin": 0.1, "all methods": {"on_each_member's_sign": {"agree": 21, "disagree": 0, "too_close_to_tell": 11}, "on_each_pair's_order": {"agree": 355, "disagree": 16, "too_close_to_tell": 125}}, "screened hybrid against HSE06": {"on_each_member's_sign": {"agree": 26, "disagree": 0, "too_close_to_tell": 6}, "on_each_pair's_order": {"agree": 423, "disagree": 0, "too_close_to_tell": 73}, "mean_difference": -0.0203, "mean_absolute_difference_as_percent_of_the_mean_size": 10.0, "mean_absolute_difference_in_changes_between_members_as_percent_of_their_mean_size": 11.0}, "r²SCAN+rVV10 against HSE06": {"on_each_member's_sign": {"agree": 26, "disagree": 0, "too_close_to_tell": 6}, "on_each_pair's_order": {"agree": 411, "disagree": 0, "too_close_to_tell": 85}, "mean_difference": -0.0384, "mean_absolute_difference_as_percent_of_the_mean_size": 16.3, "mean_absolute_difference_in_changes_between_members_as_percent_of_their_mean_size": 17.0}, "rev-vdW-DF2 against HSE06": {"on_each_member's_sign": {"agree": 22, "disagree": 0, "too_close_to_tell": 10}, "on_each_pair's_order": {"agree": 378, "disagree": 12, "too_close_to_tell": 106}, "mean_difference": -0.0181, "mean_absolute_difference_as_percent_of_the_mean_size": 33.1, "mean_absolute_difference_in_changes_between_members_as_percent_of_their_mean_size": 36.5}}}, {"quantity": "the (0/-1) level, in eV above the middle of each method's own gap", "methods_and_checks": ["Plane-wave DFT, of single defects or pairs in free-standing monolayers, in cells of 72 to 252 sites at Γ, with no spin–orbit coupling. Each charge's lowest shape and spin was searched for, and charged cells are corrected to a lone defect. HSE06, r²SCAN+rVV10 and rev-vdW-DF2 are relaxed on their own lattices. The screened hybrid, whose exact exchange follows the sheet's screening, is a single point on HSE06's structure. X_Y is X on a site of Y, v a vacancy, ad an adatom and i an interstitial. The levels missed their lab check, by about 15% of the gap against 12 that were measured on substrates, and ordered those no better than chance. HSE06's type of doping was right in 24 of 26 cases. No formation energy was checked against a measurement."], "members": [{"member": "Bi_ad in MoS₂", "note": "HSE06's gap is 2.22 eV. At the charge -1 the carrier is lower when spread over the cell in HSE06 and r²SCAN+rVV10, where a higher state that holds it is counted.", "HSE06": 1.59, "screened hybrid": 1.56, "r²SCAN+rVV10": 1.38, "rev-vdW-DF2": 0.92}, {"member": "Bi_ad in WS₂", "note": "No such level was found in or near the gap."}, {"member": "Bi_ad in WSe₂", "note": "HSE06's gap is 2.08 eV. At the charge -1 the carrier is lower when spread over the cell in HSE06 and r²SCAN+rVV10, where a higher state that holds it is counted.", "HSE06": 1.35, "screened hybrid": 1.34, "r²SCAN+rVV10": 1.21, "rev-vdW-DF2": 0.92}, {"member": "Bi_ad in MoSe₂", "note": "HSE06's gap is 1.98 eV. In HSE06 and the screened hybrid the perfect sheet's own level for trapped electrons is deeper than this one or within 0.2 eV of it, so in this step the defect holds them little better, if at all. At the charge -1 the carrier is lower when spread over the cell in HSE06, where a higher state that holds it is counted.", "HSE06": 1.3, "screened hybrid": 1.27, "r²SCAN+rVV10": 1.16, "rev-vdW-DF2": 0.88}, {"member": "Bi_ad in MoTe₂", "note": "HSE06's gap is 1.57 eV. In HSE06 and the screened hybrid the perfect sheet's own level for trapped electrons is deeper than this one or within 0.2 eV of it, so in this step the defect holds them little better, if at all.", "HSE06": 0.86, "screened hybrid": 0.9, "r²SCAN+rVV10": 0.81, "rev-vdW-DF2": 0.44}, {"member": "Bi_ad in h-BN", "note": "HSE06's gap is 5.67 eV.", "HSE06": 2.24, "screened hybrid": 2.48, "r²SCAN+rVV10": 1.82, "rev-vdW-DF2": 1.78}, {"member": "Bi_ad in InSe", "note": "HSE06's gap is 2.27 eV. At the charge -1 the carrier is lower when spread over the cell in HSE06 and r²SCAN+rVV10, where a higher state that holds it is counted. At the charge -1 the same atoms were 0.6 eV lower as another defect, in r²SCAN+rVV10's rough search, which isn't counted.", "HSE06": 1.59, "screened hybrid": 1.72, "r²SCAN+rVV10": 1.45}, {"member": "Bi_ad in phosphorene", "note": "HSE06's gap is 1.60 eV.", "HSE06": 0.77, "screened hybrid": 0.77, "r²SCAN+rVV10": 0.68, "rev-vdW-DF2": 0.62}, {"member": "Bi_ad in ZrS₂", "note": "HSE06's gap is 2.05 eV.", "HSE06": 1.0, "screened hybrid": 1.02, "r²SCAN+rVV10": 0.95, "rev-vdW-DF2": 0.72}, {"member": "Bi_ad in HfSe₂", "note": "HSE06's gap is 1.36 eV. The defect overlaps its images, so this value depends on the cell's size. In r²SCAN+rVV10 it moves by +0.14 eV from Γ to the zone's boundary. At the charge -1 the carrier is lower when spread over the cell in r²SCAN+rVV10, where a higher state that holds it is counted.", "HSE06": 0.79, "screened hybrid": 0.86, "r²SCAN+rVV10": 0.77, "rev-vdW-DF2": 0.49}, {"member": "Bi_ad in ZrSe₂", "note": "No such level was found in or near the gap."}, {"member": "Bi_ad in PtSe₂", "note": "HSE06's gap is 1.98 eV.", "HSE06": 0.21, "screened hybrid": 0.27, "r²SCAN+rVV10": 0.25, "rev-vdW-DF2": 0.23}, {"member": "Bi_ad in PtS₂", "note": "HSE06's gap is 2.69 eV.", "HSE06": 0.51, "screened hybrid": 0.52, "r²SCAN+rVV10": 0.51, "rev-vdW-DF2": 0.45}, {"member": "Bi_ad in SnS₂", "note": "HSE06's gap is 2.52 eV. A carrier spreads over the cell at one of the two charges, so this value depends on the cell's size. In r²SCAN+rVV10 it moves by +0.07 eV from Γ to the zone's boundary. At the charge -1, r²SCAN+rVV10 has another shape or spin than HSE06, and rev-vdW-DF2 starts from that. At the charge -1 the carrier is lower when spread over the cell in r²SCAN+rVV10, where a higher state that holds it is counted.", "HSE06": 1.3, "screened hybrid": 1.3, "r²SCAN+rVV10": 1.31, "rev-vdW-DF2": 1.11}, {"member": "Bi_ad in SnSe₂", "note": "HSE06's gap is 1.52 eV. A carrier spreads over the cell at one of the two charges, so this value depends on the cell's size. At the charge -1 the carrier is lower when spread over the cell in HSE06, where a higher state that holds it is counted.", "HSE06": 1.27, "screened hybrid": 1.34}, {"member": "Bi_ad in PdSe₂", "note": "HSE06's gap is 2.21 eV.", "HSE06": 0.66, "screened hybrid": 0.66, "r²SCAN+rVV10": 0.57, "rev-vdW-DF2": 0.5}, {"member": "Bi_ad in GaSe", "note": "HSE06's gap is 2.85 eV. In the screened hybrid the perfect sheet's own level for trapped electrons is deeper than this one or within 0.2 eV of it, so in this step the defect holds them little better, if at all. At the charge 0, r²SCAN+rVV10 has another shape or spin than HSE06, and rev-vdW-DF2 starts from that. At the charge -1, r²SCAN+rVV10 has another shape or spin than HSE06, and rev-vdW-DF2 starts from that.", "HSE06": 1.63, "screened hybrid": 1.79, "r²SCAN+rVV10": 1.55}, {"member": "Bi_ad in GaS", "note": "HSE06's gap is 3.24 eV. At the charge 0, r²SCAN+rVV10 has another shape or spin than HSE06, and rev-vdW-DF2 starts from that.", "HSE06": 1.57, "screened hybrid": 1.66, "r²SCAN+rVV10": 1.58, "rev-vdW-DF2": 1.21}, {"member": "Bi_ad in GaTe", "note": "HSE06's gap is 2.17 eV.", "HSE06": 1.22, "screened hybrid": 1.3, "r²SCAN+rVV10": 1.08, "rev-vdW-DF2": 0.77}, {"member": "Bi_ad in SnO", "note": "HSE06's gap is 3.99 eV.", "HSE06": 0.36, "screened hybrid": 0.48, "r²SCAN+rVV10": 0.47, "rev-vdW-DF2": 0.36}, {"member": "Bi_ad in SnS", "note": "HSE06's gap is 2.23 eV.", "HSE06": 0.2, "screened hybrid": 0.2, "r²SCAN+rVV10": 0.15, "rev-vdW-DF2": 0.14}, {"member": "Bi_ad in SnSe", "note": "HSE06's gap is 1.60 eV.", "HSE06": 0.07, "screened hybrid": 0.05, "r²SCAN+rVV10": 0.06, "rev-vdW-DF2": 0.08}, {"member": "Bi_ad in GeS", "note": "HSE06's gap is 2.46 eV. In HSE06 the neutral adatom has moved one of the sheet's atoms 1.3 Å off its site, so this isn't a plain adatom's value.", "HSE06": 0.5, "screened hybrid": 0.54, "r²SCAN+rVV10": 0.47, "rev-vdW-DF2": 0.43}, {"member": "Bi_ad in GeSe", "note": "HSE06's gap is 1.91 eV.", "HSE06": 0.18, "screened hybrid": 0.22, "r²SCAN+rVV10": 0.22, "rev-vdW-DF2": 0.16}, {"member": "Bi_ad in MoSSe on the S face", "note": "No such level was found in or near the gap."}, {"member": "Bi_ad in MoSSe on the Se face", "note": "HSE06's gap is 2.10 eV.", "HSE06": 1.28, "screened hybrid": 1.3, "r²SCAN+rVV10": 1.15, "rev-vdW-DF2": 0.69}, {"member": "Bi_ad in WSSe on the S face", "note": "No such level was found in or near the gap."}, {"member": "Bi_ad in WSSe on the Se face", "note": "HSE06's gap is 2.24 eV.", "HSE06": 1.37, "screened hybrid": 1.36, "r²SCAN+rVV10": 1.23, "rev-vdW-DF2": 0.93}, {"member": "Bi_ad in WTe₂", "note": "HSE06's gap is 1.53 eV. In HSE06 and the screened hybrid the perfect sheet's own level for trapped electrons is deeper than this one or within 0.2 eV of it, so in this step the defect holds them little better, if at all.", "HSE06": 0.9, "screened hybrid": 0.96, "r²SCAN+rVV10": 0.85, "rev-vdW-DF2": 0.44}, {"member": "Bi_ad in PdS₂", "note": "HSE06's gap is 2.19 eV. In HSE06 the neutral adatom has moved one of the sheet's atoms 1.2 Å off its site, so this isn't a plain adatom's value.", "HSE06": 1.19, "screened hybrid": 1.18, "r²SCAN+rVV10": 1.01, "rev-vdW-DF2": 0.68}, {"member": "Bi_ad in arsenene", "note": "HSE06's gap is 2.27 eV. In HSE06 the neutral adatom has moved one of the sheet's atoms 1.6 Å off its site, so this isn't a plain adatom's value.", "HSE06": 0.71, "screened hybrid": 0.74, "r²SCAN+rVV10": 0.67, "rev-vdW-DF2": 0.53}, {"member": "Bi_ad in antimonene", "note": "HSE06's gap is 1.80 eV. In HSE06 the neutral adatom has moved one of the sheet's atoms 1.7 Å off its site, so this isn't a plain adatom's value.", "HSE06": 0.5, "screened hybrid": 0.55, "r²SCAN+rVV10": 0.48, "rev-vdW-DF2": 0.36}], "agreement": {"margin": 0.1, "all methods": {"on_each_member's_sign": {"agree": 27, "disagree": 0, "too_close_to_tell": 1}, "on_each_pair's_order": {"agree": 294, "disagree": 3, "too_close_to_tell": 81}}, "screened hybrid against HSE06": {"on_each_member's_sign": {"agree": 27, "disagree": 0, "too_close_to_tell": 1}, "on_each_pair's_order": {"agree": 329, "disagree": 0, "too_close_to_tell": 49}, "mean_difference": 0.0436, "mean_absolute_difference_as_percent_of_the_mean_size": 5.3, "mean_absolute_difference_in_changes_between_members_as_percent_of_their_mean_size": 10.7}, "r²SCAN+rVV10 against HSE06": {"on_each_member's_sign": {"agree": 26, "disagree": 0, "too_close_to_tell": 1}, "on_each_pair's_order": {"agree": 305, "disagree": 0, "too_close_to_tell": 46}, "mean_difference": -0.0744, "mean_absolute_difference_as_percent_of_the_mean_size": 9.4, "mean_absolute_difference_in_changes_between_members_as_percent_of_their_mean_size": 17.0}, "rev-vdW-DF2 against HSE06": {"on_each_member's_sign": {"agree": 24, "disagree": 0, "too_close_to_tell": 1}, "on_each_pair's_order": {"agree": 233, "disagree": 2, "too_close_to_tell": 65}, "mean_difference": -0.272, "mean_absolute_difference_as_percent_of_the_mean_size": 30.3, "mean_absolute_difference_in_changes_between_members_as_percent_of_their_mean_size": 38.9}}}]}